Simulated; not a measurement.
{"formula": "Zr2In", "space_group": "C2/m", "property": "orbital make-up of the electronic states", "method": {"name": "r²SCAN, with Löwdin's projections of the states", "program": "our DFT code", "known_error": "In our tests on 61 crystals, our DFT code and VASP agreed within 0.05 eV on a centre and 1 point on a share nine times in ten, but another choice of orbitals often changes a share by 10 to 60% of itself, and typically moves a centre by 0.1 eV, or by 0.3 for an early metal's d and 0.7 for a metal's p."}, "notes": ["Our DFT code projects the states on free atoms' orbitals, made orthogonal by Löwdin's method, and our own script averages over energy, so counts and shares are approximate.", "A shell's centre is the mean energy of the middle 80% of its filled states, over all its element's atoms, and its marks are the means around their 10% and 90% points. Its count includes its share of the bonds, so a formally empty shell has one too.", "Energies are from the Fermi level, and states are counted down to −17 eV. A shell may have gaps between its marks, so its centre is a mean and needn't be a level. Weight in a distant band can pull a mark far out, and the centre too.", "Densities of states are of both spins, and are converged to about 5%, except beside narrow peaks and in dips. Those at the Fermi level are averaged over about 0.1 eV, so beside a steep edge they take in its tail.", "The rest of the states lies in shells that aren't named, such as most elements' outer s, or in no orbital, as between the atoms. Most metals' empty p shells aren't projected on, so their neighbours' counts and shares take in part of that weight.", "These states are calculated without spin–orbit coupling, which would split In 5p."], "caution": "The crystal's structure or ground state is in some doubt; see the notes after the results.", "structure": {"cell": {"a": 11.973, "b": 3.283, "c": 7.172, "beta": 104.76}, "sites": [["Zr", "4i", 0.1432, 0, 0.0332], ["Zr", "4i", 0.1892, 0, 0.627], ["In", "4i", 0.4706, 0, 0.6993]], "relaxed_in": "r²SCAN", "starting_structure": "a calculated one from the Alexandria database"}, "values": {"filled_shells": {"Zr 4d": {"electrons_per_atom": 3.0, "centre_eV": -1.49, "lower_mark_eV": -3.6, "upper_mark_eV": -0.4}, "In 5s": {"electrons_per_atom": 1.1, "centre_eV": -6.1, "lower_mark_eV": -8.0, "upper_mark_eV": -3.0}, "In 5p": {"electrons_per_atom": 2.3, "centre_eV": -2.56, "lower_mark_eV": -5.8, "upper_mark_eV": -0.6}}, "states_at_the_fermi_level_per_eV_per_atom": 0.52, "mean_states_per_eV_per_atom_in_ranges_from_the_fermi_level": {"−1.5 to 0 eV": 0.95, "−0.3 to 0 eV": 0.61, "0 to 0.3 eV": 0.6, "0 to 1.5 eV": 0.91}, "shares_at_the_fermi_level_percent": {"Zr 4d": 78, "In 5p": 15, "In 5s": 1, "the rest": 6}, "states_at_the_fermi_level_per_eV_per_atom_of_its_element": {"Zr 4d": 0.6, "In 5s": 0.02, "In 5p": 0.24}}, "ground_state": {"method": "r²SCAN", "program": "our DFT code", "energy_above_hull_meV_per_atom": 49, "magnetic_order": "none"}, "notes_on_the_results": {"notes": ["Within 1.5 eV of the Fermi level the density of states, per eV and atom and averaged over about 0.1 eV, is highest (1.33) at −1.05 eV. It stays above half of that from −2.53 to −0.23 eV, which reaches beyond those 1.5 eV. Within 1.5 eV of the Fermi level it is lowest (0.52) at the Fermi level.", "The remaining notes are on the crystal's structure and ground state.", "Another structure of this formula, one built by analogy in space group P6_3/mmc, lies 40 meV per atom below the crystal."]}, "run_times": {"this_property": ["Our DFT code, r²SCAN single point with density of states (6 atoms, 605 k-points, 4,410-point k-mesh for the density of states): 56 s on 16 vCPUs (Intel Xeon)."]}}